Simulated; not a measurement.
{"formula": "Li3Y(BO3)2", "space_group": "P2_1/c", "property": "orbital make-up of the electronic states", "method": {"name": "r²SCAN, with Löwdin's projections of the states", "program": "our DFT code", "known_error": "In our tests on 61 crystals, our DFT code and VASP agreed within 0.05 eV on a centre and 1 point on a share nine times in ten, but another choice of orbitals often changes a share by 10 to 60% of itself, and typically moves a centre by 0.1 eV, or by 0.3 for an early metal's d and 0.7 for a metal's p."}, "notes": ["Our DFT code projects the states on free atoms' orbitals, made orthogonal by Löwdin's method, and our own script averages over energy, so counts and shares are approximate.", "A shell's centre is the mean energy of the middle 80% of its filled states, over all its element's atoms, and its marks are the means around their 10% and 90% points. Its count includes its share of the bonds, so a formally empty shell has one too.", "What a shell has below the lowest energy that is counted, as in the 2s bands of N, O and F, is left out, so its count can be short.", "Energies are from the valence-band top, and states are counted down to −12 eV. A shell may have gaps between its marks, so its centre is a mean and needn't be a level. Weight in a distant band can pull a mark far out, and the centre too.", "The shares of the highest filled and the lowest empty state are means over any states that are degenerate with them. Those within 0.3 eV can differ, since a flatter band nearby can outweigh that state.", "The d shell of Y is wide enough to take in part of the neighbours' states, so its weight in the filled states can be too high.", "The remaining notes are on the crystal's structure and ground state.", "The gap in r²SCAN is typically 20 to 30% too narrow, by our tests."], "caution": "Some of these results are doubtful; see the notes after them.", "structure": {"cell": {"a": 8.618, "b": 6.38, "c": 9.989, "beta": 116.78}, "sites": [["Li", "4e", 0.1027, 0.2452, 0.4791], ["Li", "4e", 0.2065, 0.56, 0.1666], ["Li", "4e", 0.3356, 0.7209, 0.5403], ["Y", "4e", 0.3186, 0.0268, 0.3008], ["B", "4e", 0.0401, 0.6621, 0.8208], ["B", "4e", 0.4457, 0.1708, 0.1075], ["O", "4e", 0.0927, 0.7084, 0.7119], ["O", "4e", 0.121, 0.2107, 0.6921], ["O", "4e", 0.1629, 0.5573, 0.9467], ["O", "4e", 0.2941, 0.0612, 0.0604], ["O", "4e", 0.4431, 0.6781, 0.2405], ["O", "4e", 0.4889, 0.2123, 0.5142]], "relaxed_in": "r²SCAN", "starting_structure": "a calculated one from the Materials Cloud three-dimensional crystals database, as copied in the data set Massive Atomic Diversity"}, "values": {"filled_shells": {"Y 4d": {"electrons_per_atom": 1.1, "centre_eV": -2.8, "lower_mark_eV": -5.2, "upper_mark_eV": -0.7}, "B 2p": {"electrons_per_atom": 1.0, "centre_eV": -4.05, "lower_mark_eV": -4.8, "upper_mark_eV": -3.1}, "O 2p": {"electrons_per_atom": 5.0, "centre_eV": -2.38, "lower_mark_eV": -5.1, "upper_mark_eV": -0.6}}, "shares_within_0.3_eV_of_the_valence_band_top_percent": {"O 2p": 95, "Y 4d": 2, "the rest": 2}, "shares_within_0.3_eV_of_the_conduction_band_bottom_percent": {"Y 4d": 6, "O 2p": 3, "B 2p": 2, "the rest": 88}, "shares_of_the_highest_filled_state_percent": {"O 2p": 96, "Y 4d": 2, "the rest": 2}, "shares_of_the_lowest_empty_state_percent": {"Y 4d": 2, "B 2p": 2, "O 2p": 1, "the rest": 95}}, "ground_state": {"method": "r²SCAN", "program": "our DFT code", "energy_above_hull_meV_per_atom": 0, "magnetic_order": "none"}, "notes_on_the_results": {"notes": ["The rest of the states lies in shells that aren't named, such as most elements' outer s, or in no orbital, as between the atoms. At the conduction-band bottom it is so large that the named shells are a poor description. Most metals' empty p shells aren't projected on, so their neighbours' counts and shares take in part of that weight."]}, "run_times": {"this_property": ["Our DFT code, r²SCAN single point with density of states (48 atoms, 48 k-points, 441-point k-mesh for the density of states): 81 s on 16 vCPUs (AMD EPYC)."]}}